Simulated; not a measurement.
{"formula": "CuZnGaSe3", "space_group": "Cm", "property": "point defect", "of": {"defect": "Mg on Ga's site"}, "method": {"name": "HSE06 supercell at one k-point, with the atoms held where r²SCAN left them after a search in PBEsol, and corrected for its size", "program": "VASP 6.6.1, with our DFT code for the band gap and the permittivities, our DFT code for the step to the valence-band top, and pydefect 0.10.1 for the correction", "known_error": "Only two deep acceptors' levels were checked, which were 0.06 and 0.13 eV deeper than measured. Any check of this hybrid's levels against measurement, here or in the notes, used r²SCAN's step from the supercell's highest filled level to the valence-band top. None was repeated with the hybrid's own step, which is used here. That step is calculated in our DFT code, and is taken to be the same in VASP."}, "notes": ["Charges from +1 to −1 were calculated, in a supercell of 48 atoms whose images lie 9.7 Å apart. There, at one mean-value k-point, away from Γ, VASP relaxed eight defect structures with PBEsol, and then, with r²SCAN, the best at each charge that the defect held. A relaxation stops, often at its first step in the second functional, once it is predicted to gain under 4 meV more in the first or 8 meV in the second, and that gain is counted. One that runs out of steps may have up to 50 meV left. The size correction (after Kumagai and Oba) uses a static permittivity of 10.3 to 10.9 by axis, from our DFT code's perturbation theory with r²SCAN. That functional gives this crystal a direct gap of only 0.43 eV, so the permittivity is a rough one, from a coarse k-mesh that avoids the points of high symmetry.", "Only the nearest neighbours are listed, so longer bonds may be left out.", "A shallow level's depth isn't the hybrid's own, since the model takes its mass and permittivity from the study in r²SCAN.", "The remaining notes are on the crystal's structure and ground state.", "r²SCAN puts Cu's and Ag's filled d levels too high, so such a compound's gap is typically 0.6 to 1.1 eV too narrow, and can close."], "structure": {"cell": {"a": 13.153, "b": 3.971, "c": 5.63, "beta": 115.33}, "sites": [["Cu", "2a", 0, 0, 0], ["Zn", "2a", 0.3358, 0, 0.3422], ["Ga", "2a", 0.6635, 0, 0.6838], ["Se", "2a", 0.1636, 0, 0.4212], ["Se", "2a", 0.4996, 0, 0.763], ["Se", "2a", 0.8347, 0, 0.0857]], "relaxed_in": "r²SCAN", "starting_structure": "a calculated one from the Materials Project"}, "values": {"host_band_gap_eV": 1.19, "stable_charges": [0, -1], "transition_levels": [{"charges": "0/-1", "above_valence_band_eV": 0.04, "below_conduction_band_eV": 1.15, "kind": "shallow acceptor"}]}, "ground_state": {"method": "r²SCAN", "program": "our DFT code", "energy_above_hull_meV_per_atom": 15, "magnetic_order": "none"}, "notes_on_the_results": {"notes": ["VASP then ran HSE06 on three of the defect's structures and on the perfect cell, with the atoms held. Those are the states that were stable in r²SCAN or might become so, and the hybrid hasn't tested any other charge. The valence-band top is the perfect cell's highest level, moved by HSE06's own step from its k-point to the true top, and the gap of 1.2 eV is HSE06's by our DFT code. The step from the perfect cell's highest filled level to the valence-band top is 0.52 eV, by two HSE06 runs in our DFT code on r²SCAN's structures: the perfect supercell at its one k-point, and the crystal's own cell on a k-mesh. Having only one k-point shifts that level, usually downwards through the exact exchange, and counting the step from it cancels that error.", "As the Fermi level rises through the gap, the defect's charge goes from 0 to −1. (0/−1) is shallow: no deeper state of its hole was found, and a hydrogen-like model with a calculated band mass of 0.37 free-electron masses binds it by roughly 0.045 eV. No positive state was found to be stable in the gap.", "Counting from the valence-band top, the study from r²SCAN's energies, in the same gap, has (0/−1) at 0.32 eV.", "At a charge of −1, it has 4 Se at 2.47 to 2.56 Å, where Ga had 4 Se at 2.38 to 2.48 Å."]}, "run_times": {"this_property": ["Our DFT code, r²SCAN single point (6 atoms, 64 k-points): 9 s on 4 vCPUs (AMD EPYC).", "Our DFT code, HSE06 single point with band energies (6 atoms, 135 k-points, bands at 3 k-points): 2.0 min on 16 vCPUs (AMD EPYC).", "Our DFT code, r²SCAN single point with band energies (6 atoms, 135 k-points, bands at 4 k-points): 13 s on 4 vCPUs (AMD EPYC).", "Our DFT code, r²SCAN DFPT permittivity and Born charges with their ground state (6 atoms, 72 k-points): 1.7 min on 16 vCPUs (AMD EPYC).", "Our DFT code, r²SCAN DFPT Γ-point phonons with their ground state (6 atoms, 72 k-points): 6.8 min on 16 vCPUs (AMD EPYC).", "pydefect, finite-size charge corrections, 14 runs: 2 to 3 s each on 4 vCPUs, summing to 33 s.", "Our DFT code, HSE06 single point of the perfect supercell for the step to the valence-band top (48 atoms, 1 k-point): 64 s on 16 vCPUs (Intel Xeon).", "Our DFT code, HSE06 single point with band edges for the step to the valence-band top (6 atoms, 175 k-points): 54 s on 16 vCPUs (Intel Xeon).", "Its runs, timed or not, include those on the perfect crystal, and the semilocal search for the defect's structures."]}}